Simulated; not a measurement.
{"formula": "CsMnAs", "space_group": "P4/nmm", "property": "relaxed structure and formation energy", "method": {"name": "r²SCAN+rVV10", "program": "our DFT code", "known_error": "On layered crystals in our tests, it missed measured formation enthalpies by 0.08 eV per atom and volumes by 1.9% on average. Its competing phases and elements may have used one too. Put on one zero, their energies agreed within 0.13 meV per atom in nine of ten, but about one magnetic run in fifty ended in another state."}, "notes": ["A learned potential took the relaxation's first steps, and DFT finished it. No distortion of lower symmetry was looked for, except any that an order of spins or orbitals brings, so the crystal may be unstable against one.", "The hull is built from a list of measured and predicted phases of these elements, in the same method. Most of those were relaxed by a learned potential and then loosely by DFT, which in a few left the potential's cell as it was.", "In our tests the cohesive energies of 22 transition metals missed by 0.4 eV per atom on average, and a compound carries its elements' errors in proportion.", "Its gap is called direct or indirect in the zone of the magnetic cell, which is twice as large as the crystal's primitive cell and folds its bands.", "Without a U, the gap in r²SCAN+rVV10 of a compound with moments on an open d shell can be several times too narrow.", "r²SCAN+rVV10 can choose the wrong magnetic order, or give one to a crystal that really has none."], "caution": "Some of these results are doubtful; see the notes after them.", "structure": {"origin_choice": 2, "cell": {"a": 4.389, "c": 8.779}, "sites": [["Cs", "2c", 0.25, 0.25, 0.3537], ["Mn", "2a", 0.75, 0.25, 0], ["As", "2c", 0.25, 0.25, 0.8413]], "relaxed_in": "r²SCAN+rVV10", "before_relaxation": {"source": "a calculated one from the Materials Project", "space_group": "P4/nmm", "origin_choice": 2, "cell": {"a": 4.448, "c": 12.334}, "sites": [["Cs", "2c", 0.25, 0.25, 0.2678], ["Mn", "2a", 0.75, 0.25, 0], ["As", "2c", 0.25, 0.25, 0.8853]]}}, "values": {"formation_energy_eV_per_atom": -0.675, "energy_above_hull_meV_per_atom": 0, "cohesive_energy_eV_per_atom": 3.11, "band_gap_eV": 1.02, "gap_is_direct": true, "least_direct_gap_eV": 1.02, "density_g_per_cm3": 5.16, "volume_Å3_per_atom": 28.19, "magnetic_order": "antiferromagnetic", "kind_of_order_is_decided_in_this_method": true, "net_moment_μB_per_formula_unit": 0.0, "dimensions_of_bonding": 2, "is_polar": false, "nearest_neighbours_Å": {"Mn–As": 2.6, "Cs–As": 3.54}, "neighbours": {"Cs": "5 As (4 at 3.54 and 1 at 4.28 Å), 4 Mn at 3.80 Å and 4 Cs at 4.03 Å [1 more As at 4.50 Å]", "Mn": "4 As at 2.60 Å and 4 Mn at 3.10 Å [MnAs₄ tetrahedron, angles 107 to 115°]", "As": "4 Mn at 2.60 Å and 5 Cs (4 at 3.54 and 1 at 4.28 Å)"}, "lowest_mixture_of_other_formulas": [{"formula": "CsMn4As3", "space_group": "P4/mmm", "share_of_atoms": 0.667, "formation_energy_eV_per_atom": -0.58, "structure_is_from": "our own calculations"}, {"formula": "Cs3As", "space_group": "P6_3cm", "share_of_atoms": 0.333, "formation_energy_eV_per_atom": -0.464, "structure_is_from": "the Materials Project"}], "energy_above_that_mixture_meV_per_atom": -134}, "repeats": [{"of": "relaxation and ground state", "report": ["VASP relaxed CsMnAs again in r²SCAN+rVV10, from our DFT code's structure but with its own starting spins, with VASP's own PAW files and energies of the elements. Our DFT code's values are in brackets.", "It has space group P4/nmm, with a = 4.397 Å (4.389 Å), c = 8.750 Å (8.779 Å), and no atom shifted by more than 0.004 Å within the cell.", "Formation energy: −0.675 eV per atom (−0.675).", "Volume: 28.20 Å³ per atom (28.19).", "Gap: 1.04 eV (1.02).", "Net moment: 0.00 μB per formula unit (0.00).", "Largest site moment: 4.09 μB (4.08).", "Magnetism: antiferromagnetic, with no net moment. Spins are opposed in all of the Mn–Mn pairs at 3.11 Å and in none at 4.40 Å. The moments within atomic spheres, whose radii are about 0.4 of each atom's shortest bond and so grow with it, are Mn ±4.09 μB.", "This is the lowest state found from eight collinear starts. On the structure relaxed from parallel spins, rougher runs with fewer k-points give the states these energies in meV per Mn, by the share of Mn–Mn pairs that are opposed: this order (all at 3.21 Å, none at 4.54 Å and all at 8.56 Å), −298; all at 3.21 Å, none at 4.54 Å and none at 8.56 Å, −297; half at 3.21 Å, all at 4.54 Å and all at 8.56 Å, −223; half at 3.21 Å, all at 4.54 Å and none at 8.56 Å, −222; parallel, 0. With each relaxed and with the full k-points, this state lies 337 meV per Mn below parallel spins. The list leaves out further states, from −190 up. In the list, the state at 0 is a metal."], "run_times": {"this_calculation": ["The learned potential PET-OMat, finite-difference Hessian to precondition DFT's relaxation, 2 runs: 12 s (6 atoms) and 14 s (12 atoms) on 4 vCPUs (AMD EPYC)."]}}], "notes_on_the_results": {"notes": ["The crystal's relaxation moved far from the starting structure.", "The strongest bonds, judged by their lengths, form layers, and the shortest contact between those is Cs–Cs at 4.03 Å.", "The formation energy is relative to bcc Cs, antiferromagnetic δ-Mn (lower in r²SCAN+rVV10 than its usual form) and grey As.", "Another structure of this formula, one from the Materials Project in space group P4/nmm too but 32% larger in volume, lies 39 meV per atom above the crystal."]}, "run_times": {"relaxation_and_ground_state": ["Our DFT code, r²SCAN+rVV10 single point, 15 runs (6 atoms, spin-polarised): from 12 s (294 k-points, light settings) to 32 s (384 k-points, light settings) on 4 vCPUs (AMD EPYC), summing to 4.9 min.", "Our DFT code, r²SCAN+rVV10 single point, 14 runs (12 atoms, spin-polarised): from 6 s (196 k-points, light settings) to 19 s (128 k-points, light settings) on 16 vCPUs (AMD EPYC), summing to 2.5 min.", "Our DFT code, r²SCAN+rVV10 relaxation, 5 runs (6 atoms, spin-polarised): from 12 s (216 k-points, 6 steps) to 29 s (144 k-points, 13 steps) on 16 vCPUs (AMD EPYC), summing to 1.8 min.", "Our DFT code, r²SCAN+rVV10 relaxation, 2 runs (6 atoms, 64 k-points, spin-polarised, 2 steps): 15 to 16 s each on 4 vCPUs (AMD EPYC).", "Our DFT code, r²SCAN+rVV10 single point with band energies, 2 runs (12 atoms, 144 k-points, spin-polarised): 10 s (bands at 6 k-points) and 12 s (bands at 42 k-points) on 16 vCPUs (AMD EPYC).", "Together these used 96 vCPU-minutes."]}}